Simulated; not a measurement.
{"property": "adsorption energy", "adsorbate": "CH3F", "adsorbate_name": "fluoromethane", "adsorbate_formula": "CH3F", "surface": "bare cubic TaN(100), distorted", "series": ["Adsorption of the fluoromethanes on bare cubic TaN(100), distorted, changing the number of F", "Adsorption of compounds of C on bare cubic TaN(100), distorted, changing the ligands"], "definition": "The energy of the slab with one adsorbate, less those of the relaxed clean slab and the free adsorbate, so that a negative one means binding. It has no zero-point, thermal or spin–orbit term.", "method": "Plane-wave PAW DFT, with a dipole correction and Gaussian smearing of 0.2 eV, extrapolated to none. r²SCAN+rVV10 relaxed the slabs at a cutoff of 570 eV with a Γ-centred 3×3 mesh. rev-vdW-DF2, vdW-DF2 and RPBE each relaxed the lowest structure and its references again, with no search of its own (so a looser form may be lower in it) and with the slab scaled to its own lattice, at 510 eV (570 for vdW-DF2). The free adsorbate is in a box, at Γ with 0.01 eV of smearing. The DFT code's cutoffs are the middle of a smooth edge, and its single points have its search for lower electronic states. The slab's runs have no spin.", "slab": "The slab was cut from the bulk crystal, with 3 atomic layers. The lowest is held at the bulk's places. The best arrangements from annealing with the learned potential PET-MAD-S were at most 0.01 eV lower in DFT. Its cell has 48 Ta and 48 N, and one adsorbate on one side, which is 0.65 per nm².", "search": "The learned potential PET-MAD with D3 and another learned potential proposed poses from 208 starts and 48 further moves. DFT took a few steps in 11 trials, and went on to relax 5. The search was for the whole molecule, and didn't look for its reactions, whose products may lie much lower. Starts were put in contact, so a barrier may lie between the gas and a structure here.", "known_errors": "Against 5 measured energies of small molecules on RuO₂, IrO₂ and TiN, r²SCAN+rVV10 failed our check. It missed them by 0.47 eV on average (41% of their mean), mostly binding too strongly. The other methods' errors in the energies were 31% in rev-vdW-DF2, 17% in vdW-DF2 and 36% in RPBE. None of those adsorbates had F. Against the RPA on its own structures, on Cu, Ru, Mo and TiN, r²SCAN+rVV10 bound molecules more strongly by 0.42 eV on average (44%, in 38 cases), and atoms and radicals by 0.45 eV (12%, in 17). rev-vdW-DF2 did so by 21% and 13%. In 70 random cases, two searches that were at least as thorough as this one differed by over 0.05 eV in five (by up to 1.2 eV, or about 50%), and in a sixth only one of them found a minimum with the molecule whole. So a lower structure is missed in a few per cent or more. In 25 cases, 1.3 to 2 times the area moved the energy by 0.02 eV on average (1%), and 0.19 at most. On ten metallic faces two more held layers moved CO's and O's energies by 0.06 eV on average (2%), and by 0.13 at most. ", "notes": ["Real cubic TaN has vacancies. This perfect, thin slab distorts, which lifts one top N in four and lowers the energy by about 0.17 eV for each top Ta. That pattern is this cell's, not a measured one, and an adsorbate can change it.", "The energies here count from a higher, metastable form."], "adsorption_energy_eV": {"r²SCAN+rVV10": -0.65, "rev-vdW-DF2": -0.5, "vdW-DF2": -0.52, "RPBE": -0.08}, "agreement": "The 4 functionals agree on the sign. They span 0.57 eV, or 88% of r²SCAN+rVV10's value.", "lower_product_from_another_start": {"about": "So in r²SCAN+rVV10 the whole adsorbate is at best metastable. The barrier to this wasn't calculated and may be high, and other products may lie lower.", "binding": "It is split into CH3 (bonded to the surface's Ta) and F (bonded to the surface's Ta). Within the adsorbate 1 C–F bond opened.", "energy_from_the_same_zero_eV": {"r²SCAN+rVV10": -3.75, "rev-vdW-DF2": -3.33, "vdW-DF2": -3.49, "RPBE": -2.85}}, "in_r²SCAN+rVV10": {"geometry": {"about": "A bond here is a distance within 0.4 Å of the sum of two covalent radii, or 0.3 Å with H.", "binding": "Its F is bonded to 1 Ta of the surface.", "bonds_to_the_surface": {"adsorbate F (which had bonds to 1 C) to surface Ta (which had 5 N among its neighbours)": {"ang": [2.31], "bond_index_ICOBI": [0.19]}}, "height_of_its_lowest_F_over_the_outermost_N_ang": 1.62, "its_most_changed_bonds_free_and_adsorbed_ang": {"C–F": [[1.386, 1.429]], "C–H": [[1.091, 1.087], [1.09, 1.086], [1.09, 1.088]]}, "largest_move_in_the_slab_but_for_H_ang": {"Ta": 0.04}, "shortest_distance_to_its_periodic_images_ang": 10.62}, "parts_of_the_energy_eV": {"straining_the_slab": 0.03, "straining_the_adsorbate": 0.03, "joining_the_two_in_those_shapes": -0.71}, "rVV10's_term_within_the_whole_eV": -0.2, "bader_charges_e": {"net_on_the_adsorbate's_atoms": -0.02, "at_its_closest_bonds_before_and_after": {"adsorbate F (which had bonds to 1 C)": [-0.67, -0.69], "surface Ta (which had 5 N among its neighbours)": [1.81, 1.89]}}, "dipole_of_the_free_adsorbate_debye": 1.76, "work_function_clean_and_covered_eV": [3.35, 2.89], "d_band_centre_of_the_clean_site_from_the_fermi_level_eV": {"Ta": 0.54}, "vibrations": {"about": "Harmonic and unscaled. The slab is fixed. Modes against the surface are rough, and those under 100 cm⁻¹ aren't listed.", "free_per_cm": [3110, 3108, 3020, 1490, 1489, 1478, 1195, 1195, 1053], "adsorbed_per_cm": [3172, 3157, 3048, 1484, 1462, 1446, 1179, 1174, 922, 228, 170, 119, 100], "change_of_zero_point_energy_on_adsorption_eV": 0.04}, "structure": {"about": "In Å, from the slab's nearest atom, with z along the outward normal.", "cell_ang": [[12.409, 0.0, 0.0], [0.0, 12.409, 0.0], [0.0, 0.0, 22.0]], "adsorbate": ["C 0.73 -0.23 3.28", "H 1.30 0.69 3.20", "H 1.35 -1.10 3.04", "H 0.22 -0.34 4.23", "F -0.30 -0.18 2.29"], "nearest_atoms_of_the_slab": ["Ta 0.00 0.00 0.00", "N 1.45 1.51 0.66", "N 1.50 -1.62 0.30", "N -1.63 -1.62 0.10", "N -1.69 1.50 0.10", "Ta 2.88 0.07 -0.01", "Ta -3.33 -0.13 -0.03", "Ta 0.02 -3.25 -0.03", "Ta 0.02 2.96 -0.03", "Ta 2.87 -3.28 0.00"]}}, "as_the_other_functionals_relaxed_it": {"rev-vdW-DF2": {"lattice_longer_by_percent": 0.4, "bond_from_its_F_to_Ta_ang": 2.35}, "vdW-DF2": {"lattice_longer_by_percent": 2.9, "bond_from_its_F_to_Ta_ang": 2.39, "note": "Relaxed again without the adsorbate, its slab ended 0.05 eV below its first form in this functional, and its energies count from that lower one."}, "RPBE": {"lattice_longer_by_percent": 1.2, "binding": "Its F is near enough to the surface's Ta for a long or partial bond.", "distance_from_its_F_to_Ta_ang": 2.76}}, "orbital_levels_from_the_vacuum_eV": {"about": "An empty level within 1.2 eV of the vacuum is left out.", "r²SCAN+rVV10": {"free_adsorbate": {"highest_filled": -8.42}}}, "runs_below": "They are those on the slab with its adsorbate, and any that ran out of memory. The references' had like inputs, and are left out with their warnings. The first steps were stopped after six on purpose, which the DFT code can call a failure.", "run_times": ["run in the DFT code that needed more memory, 19 runs: 147 to 935 s each on 8 vCPUs (AMD EPYC, Intel Xeon).", "relaxations with a learned potential, and not DFT (101 atoms): 21 s on one shared H100.", "search for poses with the learned potential PET-MAD-S 1.6.0 and D3 (101 atoms): 862 s on 16 vCPUs (AMD EPYC).", "r²SCAN+rVV10 first steps from several poses in the DFT code, 4 runs (101 atoms): 812 to 2,874 s each on 16 vCPUs (AMD EPYC, Intel Xeon).", "r²SCAN+rVV10 relaxation, 5 runs (101 atoms): 706 to 2,037 s each on 16 vCPUs (AMD EPYC, Intel Xeon).", "r²SCAN+rVV10 forces at displaced structures, for vibrations, in the DFT code (101 atoms): 3,927 s on 16 vCPUs (AMD EPYC).", "r²SCAN+rVV10 single point, 3 runs (101 atoms): 670 to 1,158 s each on 16 vCPUs (AMD EPYC, Intel Xeon).", "rev-vdW-DF2 relaxation, 2 runs (101 atoms): 802 to 834 s each on 16 vCPUs (AMD EPYC, Intel Xeon).", "rev-vdW-DF2 single point, 2 runs (101 atoms): 164 to 267 s each on 16 vCPUs (Intel Xeon).", "vdW-DF2 relaxation, 2 runs (101 atoms): 931 to 1,053 s each on 16 vCPUs (AMD EPYC, Intel Xeon).", "vdW-DF2 single point, 2 runs (101 atoms): 423 to 458 s each on 16 vCPUs (Intel Xeon).", "RPBE relaxation, 2 runs (101 atoms): 2,161 to 3,178 s each on 8 vCPUs (Intel Xeon).", "RPBE single point, 2 runs (101 atoms): 207 to 329 s each on 16 vCPUs (AMD EPYC, Intel Xeon)."]}